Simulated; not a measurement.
{"series": "exchange with a surface group, as the crystal changes (reaction: BH₃(g) + Cl* → BH₂* + HCl(g); face: (110); cover of the other sites: Cl)", "what_changes": "the crystal", "about": "These values are gathered from the members' own records, and the series may have further members that aren't given here. A pair of members is compared in the methods that have both. The methods disagree on it if two put it in opposite orders, each by more than any stated margin, and it's otherwise too close to tell if one is within that margin. Signs are counted likewise. A percentage is null where the mean size is within the margin. Agreement between methods doesn't show that they're right.", "quantities": [{"quantity": "the reaction energy, in eV", "methods_and_checks": ["Plane-wave PAW DFT on slabs in the DFT code, with no zero-point terms. A learned potential proposed the structures, r²SCAN+rVV10 converged them, and any other method is a single point on those. This sort of step hasn't been checked against measurements. Where 17 of our saddles' energies from the gas were set against experiments, mostly for small molecules on silicon and metals, r²SCAN+rVV10 was off by 0.38 eV on average (70% of their mean size), and too low in 16. On the same structures the error was 0.30 eV (55%) in rev-vdW-DF2, 0.28 eV (51%) in RPBE. RPBE has no dispersion term, so can put a state that dispersion binds, as it does a large adsorbed molecule, far too high. The methods' agreement is therefore also counted without it."], "members": [{"member": "Ge, at a surface Ge atom", "r²SCAN+rVV10": -0.19, "HSE06-D3(BJ)": -0.18, "rev-vdW-DF2": -0.38, "RPBE": -0.39, "ωB97M-V": -0.03}, {"member": "Si, at a surface Si atom", "r²SCAN+rVV10": 0.34, "HSE06-D3(BJ)": 0.32, "rev-vdW-DF2": 0.24, "RPBE": 0.19, "ωB97M-V": 0.46}], "agreement": {"margin": 0.03, "all methods but RPBE": {"on_each_member's_sign": {"agree": 1, "disagree": 0, "too_close_to_tell": 1}, "on_each_pair's_order": {"agree": 1, "disagree": 0}}, "all methods": {"on_each_member's_sign": {"agree": 1, "disagree": 0, "too_close_to_tell": 1}, "on_each_pair's_order": {"agree": 1, "disagree": 0}}, "HSE06-D3(BJ) against r²SCAN+rVV10": {"on_each_member's_sign": {"agree": 2, "disagree": 0}, "on_each_pair's_order": {"agree": 1, "disagree": 0}, "mean_difference": -0.005, "mean_absolute_difference_as_percent_of_the_mean_size": 5.7, "mean_absolute_difference_in_changes_between_members_as_percent_of_their_mean_size": 5.7}, "rev-vdW-DF2 against r²SCAN+rVV10": {"on_each_member's_sign": {"agree": 2, "disagree": 0}, "on_each_pair's_order": {"agree": 1, "disagree": 0}, "mean_difference": -0.145, "mean_absolute_difference_as_percent_of_the_mean_size": 54.7, "mean_absolute_difference_in_changes_between_members_as_percent_of_their_mean_size": 17.0}, "ωB97M-V against r²SCAN+rVV10": {"on_each_member's_sign": {"agree": 1, "disagree": 0, "too_close_to_tell": 1}, "on_each_pair's_order": {"agree": 1, "disagree": 0}, "mean_difference": 0.14, "mean_absolute_difference_as_percent_of_the_mean_size": 52.8, "mean_absolute_difference_in_changes_between_members_as_percent_of_their_mean_size": 7.5}, "RPBE against r²SCAN+rVV10": {"on_each_member's_sign": {"agree": 2, "disagree": 0}, "on_each_pair's_order": {"agree": 1, "disagree": 0}, "mean_difference": -0.175, "mean_absolute_difference_as_percent_of_the_mean_size": 66.0, "mean_absolute_difference_in_changes_between_members_as_percent_of_their_mean_size": 9.4}}}]}